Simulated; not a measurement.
{"formula": "V5W2Ir", "space_group": "I4/mmm", "property": "optical response and colour of a metal", "method": {"name": "r²SCAN", "program": "dft", "known_error": "In our tests on 21 metals, its reflectance near 633 nm missed the measured one by 4 percentage points in the median, but by 19 to 28 in copper, TiN and AuAl₂, and in an earlier test by 38 in VN."}, "notes": ["The spectrum is that of independent particles, without local fields or spin–orbit coupling. The free electrons' damping isn't calculated, but taken as 0.1 eV. The transitions between bands are smeared by 0.1 eV, and their lifetimes, which would smooth peaks and dips, are left out.", "A reflectance is a flat surface's at normal incidence, and the colour is that of its mirror reflection in daylight. They and ε are means over polarisations. The film is free-standing and has that mean ε, and the sunlight is AM1.5G. The sphere is far smaller than the wavelength, and a value for a range is a mean over photon energy. The dip is the lowest clear local minimum from 390 to 750 nm, and its place is only rough.", "The lowest plasmon is taken as the first energy at which ε₁ rises through zero with an ε₂ under 2, or under 5 if that zero is sharp. The strongest peak of energy loss can lie far higher. Over 8 eV ε₁ often grazes zero, so the plasmon can be many eV wide, and another zero could have counted. Its energy hasn't been tested against measurement."], "structure": {"cell": {"a": 6.051, "c": 6.062}, "sites": [["V", "2a", 0, 0, 0], ["V", "8f", 0.25, 0.25, 0.25], ["W", "4c", 0, 0.5, 0], ["Ir", "2b", 0, 0, 0.5]], "relaxed_in": "r²SCAN", "starting_structure": "a calculated one from the Alexandria database"}, "values": {"unscreened_plasma_energy_of_free_electrons_eV": 5.1, "polarisation_of_plasmon_and_onset": "none, as they are those of the mean ε", "lowest_plasmon_eV": 14.84, "interband_onset_eV": null, "reflectance_percent": {"450 nm": 55, "550 nm": 59, "633 nm": 63, "650 nm": 63}, "permittivity_at_633_nm": {"ε1": -4.4, "ε2": 31}, "dip_in_reflectance": {"wavelength_nm": 440, "reflectance_percent": 54}, "interband_ε2": {"0.5 eV": 84, "0.75 eV": 61, "1 eV": 61, "1.25 eV": 42, "1.5 eV": 40, "2 eV": 29, "3 eV": 25, "5 eV": 12}, "plasmonic_quality_−ε1/ε2_at_633_nm": 0.14, "colour_CIELAB": {"L*": 81, "a*": 2, "b*": 4, "C*": 4}, "sunlight_absorbed_by_an_opaque_piece_percent": 35, "daylight_through_a_10_nm_film_percent": 16, "width_of_hyperbolic_range_eV": 0.0, "absorption_of_a_small_sphere_in_water_um2_per_um3": {"400 to 700 nm": 10, "700 to 1350 nm": 3.4}, "mean_interband_ε2_from_800_to_2500_nm": 55}, "ground_state": {"method": "r²SCAN", "program": "dft", "energy_above_hull_meV_per_atom": 31, "magnetic_order": "none"}, "notes_on_the_results": {"notes": ["The free electrons' plasma energy is 5.10 eV (5.1 across c and 5.2 along c). The mean ε₁ first rises through zero at 2.40 eV, but with an ε₂ of 23 that is too damped to count as a plasmon. The lowest zero that is sharp, or has little loss, is the plasmon at 14.84 eV.", "The mean ε₂ of the transitions between bands is already over 1 at 0.3 eV, the lowest energy that is looked at, so no onset is given. A clear window, in which it stays under 1 just above the plasmon, is looked for only where the plasmon lies under 5 eV.", "The absorption of a small sphere of it in water has no strong, clear peak between 0.5 and 5 eV, but rises to 39 μm² per μm³ by 5 eV. The sphere's plasmon needs ε₁ near −3.5 and a small ε₂.", "From 3.37 eV to 3.74 eV, ε₁ is negative for one polarisation and positive for another, and that is the widest of several such stretches. But to count as hyperbolic it has to be larger in size than ε₂ in both, and no such range is 0.05 eV wide. Within that stretch it comes nearest at 3.55 eV, where ε is 2.8 + 23i across c and −3.5 + 27i along c."]}, "run_times": {"this_property": ["r²SCAN single point with independent-particle optics (8 atoms, 500 k-points, 131 bands, k·p interpolation between the k-points): 76 s on 4 vCPUs (AMD EPYC)."]}}